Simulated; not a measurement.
{"formula": "Ce2NHCl2", "space_group": "Ibam", "property": "relaxed structure and formation energy", "method": {"name": "r²SCAN", "program": "dft", "known_error": "On oxides and halides in our tests, it missed measured formation enthalpies by 0.07 eV per atom and volumes by 1% on average. Its competing phases and elements may have used any of our builds. Put on one zero, their energies agreed within 0.13 meV per atom in nine of ten, but about one magnetic run in fifty ended in another state."}, "notes": ["A learned potential took the relaxation's first steps, and DFT finished it. No distortion of lower symmetry was looked for, except any that an order of spins or orbitals brings, so the crystal may be unstable against one.", "The formation energy is relative to fcc Ce, N₂ molecules, H₂ molecules and Cl₂ molecules.", "r²SCAN leaves the 4f electron of trivalent Ce at the Fermi level, which can make an insulator a metal. A partly filled 4f shell has several states in r²SCAN, and a calculation can end in one that is up to 0.1 eV per atom above the lowest.", "Beside the open 4f shell of trivalent Ce, Eu or Yb, the gap in r²SCAN usually opens at the 4f levels, and was 4 to 8 times too narrow in our tests on five oxides.", "r²SCAN can choose the wrong magnetic order, or give one to a crystal that really has none.", "The moment on Ce is the spin alone, without the orbital moment, which opposes the spin and is usually larger."], "caution": "Some of these results are doubtful; see the notes after them.", "values": {"formation_energy_eV_per_atom": -2.042, "cohesive_energy_eV_per_atom": 4.99, "band_gap_eV": 0.46, "gap_is_direct": false, "least_direct_gap_eV": 0.5, "density_g_per_cm3": 5.25, "volume_Å3_per_atom": 19.29, "magnetic_order": "ferromagnetic", "kind_of_order_is_decided_in_this_method": false, "net_moment_μB_per_formula_unit": 2.0, "dimensions_of_bonding": 3, "is_polar": false, "nearest_neighbours_Å": {"Ce–N": 2.3, "Ce–H": 2.51, "Ce–Cl": 3.11}, "neighbours": {"Ce": "2 N at 2.30 Å (N–Ce–N 79°), 2 H at 2.51 Å and 5 Cl at 3.11 to 3.20 Å [1 more Cl at 3.80 Å]", "N": "4 Ce at 2.30 Å", "H": "4 Ce at 2.51 Å", "Cl": "5 Ce at 3.11 to 3.20 Å"}, "shortest_distances_of_other_pairs_Å": {"Ce–Ce": 3.56}}, "structure": {"cell": {"a": 5.719, "b": 13.876, "c": 5.834}, "sites": [["Ce", "8j", 0.2188, 0.091, 0], ["N", "4a", 0, 0, 0.25], ["H", "4b", 0.5, 0, 0.25], ["Cl", "8j", 0.2209, 0.3183, 0]], "relaxed_in": "r²SCAN", "before_relaxation": {"source": "a calculated one, made by putting other elements into a structure from the Materials Project or the Crystallography Open Database and relaxing it with the learned potential PET-OMat", "space_group": "Ibam", "cell": {"a": 5.64, "b": 14.108, "c": 5.748}, "sites": [["Ce", "8j", 0.2215, 0.0913, 0], ["N", "4a", 0, 0, 0.25], ["H", "4b", 0.5, 0, 0.25], ["Cl", "8j", 0.226, 0.3187, 0]]}}, "notes_on_the_results": {"notes": ["The lowest orders that were compared lie within 1 meV per magnetic atom of each other, so in this method the crystal would order only below about 10 K, if at all, unless other pairs of spins couple more strongly.", "Through its 2 N, 2 H and 5 Cl, Ce shares faces with 4 Ce, edges with 8 Ce, and corners with 4 Ce.", "No energy above the hull was calculated in this method.", "The magnetic order is undecided, since the lowest states are too close to rank with confidence.", "The gap depends on the order: in r²SCAN and on the same k-points, another state, with opposed spins and no net moment, has a gap that is 0.24 eV wider.", "The band gap is indirect, from a point near k = (0.56, 0, 0) to the zone-boundary point k = (0, 1, 0). Both edges of the gap belong to the majority spin. The least direct gap within one spin lies at the zone-boundary point k = (0, 1, 0). Here k is in the reciprocal axes of the conventional cell.", "The f electrons can settle in several states here, and a plain start needn't reach the lowest. So after a first relaxation and search of the magnetic orders, the DFT code searched for it, on coarse settings and with no symmetry imposed. The r²SCAN structure and order were then found again, starting from that search's orbitals. A lower state may still exist, as in a larger cell. Each search of the orbitals was also tried with a negligible U, of 10⁻⁶ eV, which can change where it ends. The crystal isn't compared with competing phases, since their orbitals weren't searched in that way."]}, "run_times": {"relaxation_and_ground_state": ["r²SCAN single point, 33 runs: from 19 s (12 atoms, 72 k-points, light settings) to 7.5 min (12 atoms, 192 k-points, spin-polarised) on 4 vCPUs (Intel Xeon), summing to 98 min.", "r²SCAN single point, 6 runs (spin-polarised): from 36 s to 1.9 min (both of those: 24 atoms, 36 k-points, light settings) on 16 vCPUs, summing to 7.9 min.", "r²SCAN relaxation, with its SCF unconverged, 2 runs (12 atoms, spin-polarised): 83 s (96 k-points, 1 step) and 93 s (75 k-points) on 16 vCPUs (AMD EPYC).", "r²SCAN relaxation, 8 runs (12 atoms, spin-polarised): from 64 s (75 k-points, 4 steps) to 5.6 min (160 k-points, 6 steps) on 16 vCPUs (AMD EPYC), summing to 28 min.", "r²SCAN relaxation (12 atoms, 75 k-points, spin-polarised, 9 steps): 7.8 min on 4 vCPUs (Intel Xeon).", "r²SCAN single point (12 atoms, 72 k-points, light settings): 8 s on 4 vCPUs (Intel Xeon).", "r²SCAN search for the lowest filling of the orbitals, 4 runs (12 atoms, spin-polarised, light settings): from 1.8 min to 2.1 min (both of those: 16 k-points) on 4 vCPUs (Intel Xeon), summing to 8.0 min.", "r²SCAN single point with band energies, 2 runs (12 atoms, 160 k-points, spin-polarised): 6.7 min (bands at 18 k-points) and 8.8 min (bands at 109 k-points) on 4 vCPUs (Intel Xeon).", "Together these used 19 vCPU-hours."]}}